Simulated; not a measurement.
{"formula": "Sr2Ca6Au", "space_group": "Fm-3m", "property": "magnetic ground state among collinear orders", "method": {"name": "r²SCAN", "program": "dft", "known_error": "On metals with no moment on V to Ni or in an f shell in our tests, it told rightly whether a magnet has a net moment or is an antiferromagnet in 4 of 7, gave moments to 7 of 18 that have no magnetic order, and made weak magnets' moments several times too large. Its competing phases and elements may have used any of our builds. Put on one zero, their energies agreed within 0.13 meV per atom in nine of ten, but about one magnetic run in fifty ended in another state."}, "notes": ["The moments are spins alone, and a site's is that within a sphere whose radius is about 0.4 of its atom's shortest bond.", "The values with spin–orbit coupling rest on a further run, with no atom moved and the spins started along c. All the others leave it out.", "r²SCAN can give a metal moments that are too large, or that the real one lacks, and can choose the wrong order."], "caution": "Some of these results are doubtful; see the notes after them.", "values": {"magnetic_order": "ferromagnetic", "kind_of_order_is_decided_in_this_method": true, "net_moment_μB_per_formula_unit": 0.55, "magnetisation_T": 0.017, "site_moments_μB": {"Sr": 0.07}, "spin_polarisation_at_fermi_level_percent": -27, "with_spin_orbit": {"net_spin_moment_μB_per_formula_unit": 0.97}, "without_it_on_the_same_k_points": {"net_spin_moment_μB_per_formula_unit": 0.97}, "list_of_orders": [{"order": "parallel spins", "energy_meV_per_magnetic_atom": 0}, {"order": "no moments", "energy_meV_per_magnetic_atom": 31}]}, "structure": {"cell": {"a": 11.554}, "sites": [["Sr", "8c", 0.25, 0.25, 0.25], ["Ca", "24e", 0.2527, 0, 0], ["Au", "4a", 0, 0, 0]], "relaxed_in": "r²SCAN", "starting_structure": "a calculated one from the Alexandria database"}, "ground_state": {"method": "r²SCAN", "program": "dft", "energy_above_hull_meV_per_atom": 23}, "notes_on_the_results": {"notes": ["By their coarse meshes of k-points, the list's energies can be several meV off.", "The polarisation is averaged over about 0.1 eV, and is negative since it favours the minority spin.", "This is the lowest state found from four collinear starts. The list's distances and energies, per Sr, are from rougher runs with fewer k-points, on the structure relaxed from parallel spins. With the two compared states relaxed and with the full k-points, the best other state lies 13.5 meV per Sr higher. Most of the moment lies outside the spheres of the atoms that count as magnetic, so these energies aren't couplings between those atoms' spins.", "Its states at the Fermi level have no value with spin–orbit coupling, since the ground state and the further runs with it and without it don't all have the same net moment, which may or may not be the coupling's doing."]}}